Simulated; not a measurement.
{"material": "amorphous Si₈₀Sc₂₀ oxynitride with 30% N", "family": "silicate, aluminate and oxynitride glasses", "design": {"Al": 0, "Mg": 0, "Sr": 0, "La": 0, "Y": 0, "Sc": 20, "Ta": 0, "Ti": 0, "nitrogen": 30}, "nominal_atomic_percent": {"Si": 30.16, "Sc": 7.54, "O": 43.61, "N": 18.69}, "method": "A learned potential (a NEP fitted to r²SCAN) cooled 16 melts of about 400 atoms from 4130 K at 7 K/ps in LAMMPS. Anions were kept from pairing in the melts, and any percentage of N in the name is of the anions. The densities and neighbours are the potential's, at 300 K, over the 16 that stayed amorphous. The mean coordination counts the anions around a cation, which lie within 2.75 Å of Sc and 2.1 Å of Si, or 0.1 Å more for nitrogen. The neighbours are counted in the same way. The rest are means over small cells, which the potential quenched faster. r²SCAN in the DFT code relaxed the atoms without spin, in a cell whose volume the potential had set, and HSE06 was run on the result. A gap lies between a cell's highest filled and lowest empty levels at Γ, so tail and defect states count. The formation energy is from the elements' crystals and O₂ and N₂ molecules, with no correction. The quench is many orders of magnitude faster than any real melt's, and the glass has no hydrogen or pores, so a deposited film may be denser or lighter. This composition may crystallise, unmix or lose nitrogen when it is really melted.", "check_against_measurements": {"summary": "This method's density was compared with 56 measurements on bulk silicate, aluminate and oxynitride glasses, of which 23 were new after the potential's last refit. It was 4% low on average and 11% low at worst, in the only glass with Ta, and a change between two glasses was off by 3.7% (root mean square). Only one glass had Ti, and every one with nitrogen also had Mg, Sr, Sc, Y or La. The number density is the same quantity over the known mean mass, so it has the same errors. No deposited film was compared, and nor was any gap, formation energy or coordination number.", "properties": {"density": {"bar": "met", "least_change_taken_as_resolved": "8%"}, "number density": {"bar": "met", "least_change_taken_as_resolved": "8%"}}}, "density_g_per_cm3": {"mean": 2.782, "standard_error": 0.01}, "atoms_per_nm3": {"mean": 78.092, "standard_error": 0.284}, "mean_coordination": {"mean": 4.278, "standard_error": 0.008}, "formation_energy_ev_per_atom": {"mean": -2.423, "standard_error": 0.012}, "r2scan_gap_ev": {"mean": 3.135, "standard_error": 0.142}, "hse06_gap_ev": {"mean": 4.306, "standard_error": 0.153}, "each_glass_density_g_per_cm3": [2.725, 2.77, 2.82, 2.793, 2.78, 2.785, 2.86, 2.763, 2.714, 2.804, 2.824, 2.796, 2.768, 2.712, 2.817, 2.783], "neighbours": {"Sc": {"O": {"number": 3.94, "distance_angstrom": 2.165}, "N": {"number": 1.434, "distance_angstrom": 2.243}}, "Si": {"O": {"number": 2.419, "distance_angstrom": 1.642}, "N": {"number": 1.585, "distance_angstrom": 1.729}}}, "small_cells": {"asked": 6, "relaxed": 6, "with_hse06": 6, "whose_relaxation_ended_early": 0, "with_crystalline_order": 0}, "run_times": ["a learned potential's quench at 7 K/ps in LAMMPS, 4 melts to a run, 4 runs (398 to 403 atoms): 3,990 to 4,404 s each on 4 vCPUs (AMD EPYC).", "a learned potential's quench of 6 small cells in LAMMPS (77 atoms): 195 s on 4 vCPUs (AMD EPYC).", "r²SCAN relaxation, 6 runs (77 to 82 atoms): 31 to 60 s each on 16 vCPUs (Intel Xeon).", "r²SCAN single point, 6 runs (77 to 82 atoms): 9 to 15 s each on 16 vCPUs (Intel Xeon).", "HSE06 single point, 6 runs (77 to 82 atoms): 20 to 35 s each on 16 vCPUs (Intel Xeon)."]}